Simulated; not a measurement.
{"material": "amorphous Al₄₇Hf₃₆La₁₇ oxide", "nominal_atomic_percent": {"Al": 17.54, "Hf": 13.43, "La": 6.34, "O": 62.69}, "how_its_cells_were_made": "The learned potential PET-MAD-S 1.6 cooled 6 melts of about 100 atoms (starting temperature 4100 to 4500 K) at 91 to 99 K/ps, with its pressure corrected to DFT's, to 45% of their starting temperature, and then to 300 K in a few ps. VASP, in r²SCAN+rVV10 without spin, then relaxed each glass's atoms and volume at 0 K. Springs kept the hot anions from pairing. So fast a quench leaves more disorder than a real glass has, and the composition may really crystallise or unmix.", "cell": "Number 6 of 6. One cell's values scatter about the glass's.", "atoms_in_the_cell": {"Al": 18, "Hf": 14, "La": 6, "O": 64}, "structure": {"method": "A learned potential's quench, last relaxed in r²SCAN+rVV10 by our DFT code.", "cubic_cell_side_angstrom": 10.956, "positions_angstrom": {"Al": [[10.36, 2.18, 4.13], [4.96, 1.41, 10.05], [3.76, 2.07, 4.67], [6.99, 2.99, 0.92], [0.66, 7.48, 0.42], [4.76, 7.18, 9.75], [0.28, 3.02, 6.91], [9.66, 0.57, 7.99], [10.81, 6.0, 6.12], [1.89, 7.94, 5.11], [9.3, 8.59, 7.1], [10.01, 10.25, 3.64], [9.99, 3.45, 0.48], [7.66, 10.07, 5.76], [9.12, 7.47, 4.28], [3.78, 6.31, 7.08], [6.28, 10.82, 1.31], [1.39, 0.28, 5.38]], "Hf": [[1.94, 1.15, 8.72], [7.04, 9.81, 9.23], [3.85, 9.88, 3.48], [1.26, 4.85, 9.15], [4.92, 10.78, 6.89], [6.98, 1.26, 3.83], [8.57, 3.7, 8.78], [3.64, 6.91, 2.05], [5.07, 4.65, 3.98], [8.41, 4.67, 3.41], [3.76, 3.88, 0.6], [3.13, 9.77, 0.21], [9.35, 6.62, 9.75], [1.39, 1.21, 1.57]], "La": [[1.33, 4.61, 3.32], [1.56, 8.75, 8.24], [7.01, 6.12, 6.64], [4.63, 3.5, 7.54], [9.95, 10.31, 0.06], [6.91, 7.32, 1.21]], "O": [[4.47, 9.7, 5.35], [1.32, 1.5, 6.64], [8.54, 0.25, 9.29], [1.05, 2.92, 8.61], [10.73, 0.55, 4.68], [9.38, 5.87, 5.07], [10.67, 7.56, 7.0], [8.7, 8.39, 8.76], [2.96, 8.04, 3.7], [2.49, 10.43, 2.02], [3.06, 2.35, 1.54], [7.78, 5.96, 10.61], [0.21, 10.88, 8.67], [9.61, 2.33, 7.63], [9.18, 10.33, 6.76], [8.22, 6.69, 3.01], [5.81, 0.52, 8.78], [4.89, 0.08, 0.23], [10.89, 1.95, 0.33], [10.2, 4.58, 10.03], [8.63, 2.49, 3.85], [2.14, 0.5, 10.61], [2.77, 0.67, 4.27], [6.07, 8.29, 10.03], [0.27, 4.8, 7.3], [2.76, 7.58, 6.63], [8.78, 5.56, 8.02], [6.62, 0.57, 5.7], [8.2, 8.22, 5.69], [6.82, 3.81, 7.97], [5.53, 2.89, 10.89], [0.68, 2.43, 2.97], [5.31, 6.5, 3.13], [10.87, 3.44, 5.21], [6.59, 9.5, 7.25], [8.27, 10.49, 4.05], [2.95, 5.14, 8.1], [4.39, 8.72, 1.56], [5.33, 2.46, 3.9], [1.09, 6.36, 4.92], [1.18, 9.09, 10.91], [4.57, 6.12, 0.24], [10.34, 8.58, 3.88], [9.85, 7.75, 0.44], [4.24, 1.64, 6.32], [4.74, 5.48, 5.85], [1.65, 6.68, 1.61], [3.37, 8.25, 9.77], [8.34, 3.07, 10.75], [6.93, 4.62, 4.84], [3.16, 10.62, 8.01], [3.64, 2.29, 9.3], [6.85, 4.23, 2.17], [9.89, 4.3, 2.04], [3.61, 4.82, 2.38], [7.49, 9.83, 0.52], [2.04, 4.38, 10.89], [0.62, 6.76, 9.69], [1.43, 9.54, 5.69], [10.63, 10.87, 2.13], [3.22, 3.72, 4.69], [7.09, 1.4, 1.7], [5.15, 6.54, 8.16], [5.69, 10.64, 2.97]]}}, "density": {"method": "The volume that VASP's r²SCAN+rVV10 gave after the learned potential's quench.", "known_error": "It was 4% from the measured density (root mean square) in 45 oxide glasses and dense films.", "g_per_cm3": 6.11}, "thermal_conductivity": {"method": "Calculated by the harmonic theory of Allen and Feldman, in r²SCAN+rVV10 without spin, by our plane-wave PAW DFT code. That relaxed the cell's atoms again at its volume, to 0.003 eV/Å, and found its force constants by perturbation theory, at 500 eV and Γ. They were interpolated to 4×4×4 wavevectors, with the long-ranged forces of the Born charges. A mode's diffusivity sums its couplings to the others by the heat flux, and we gave that sum's delta function a Gaussian's standard deviation of 1.2 meV, which is four spacings of the lower half of the modes. The modes have Bose–Einstein statistics, and the structure is frozen at every temperature. Anharmonicity, the long free paths of sound waves, any electrons' heat and a film's interfaces are left out.", "known_error": "It usually reads low, and it failed its check on films. For about 55 bulk oxide glasses at room temperature, it gave a median 0.8 of the measured value, and 0.65 to 1.1 for eight in ten. About a quarter of those were measured as diffusivities, which we multiplied by our own heat capacities. For 19 oxide and nitride films the median was 0.8 too, but that range was 0.5 to 1.6, and it predicted the changes between one laboratory's films no better than assuming none. In–Zn and In–Ga–Zn oxides read 0.45 to 0.75, and no oxide of Hf or Zr could be checked. Other temperatures are nearly unchecked, and the cold values can be much lower still, as Si₃N₄'s was at 100 K.", "at_300_k_w_per_m_k": 0.759, "along_x_y_and_z_at_300_k_w_per_m_k": [0.761, 0.815, 0.7], "by_temperature_w_per_m_k": {"100 K": 0.347, "150 K": 0.494, "200 K": 0.608, "250 K": 0.695, "300 K": 0.759, "400 K": 0.842, "500 K": 0.89, "600 K": 0.919}}, "dielectric_response": {"method": "Perturbation theory in r²SCAN+rVV10 by our DFT code, on a shifted 2×2×2 mesh, with the ions' part from the harmonic modes at Γ. One soft mode can dominate that part in a cell.", "known_error": "These weren't themselves checked against measurements. In 356 oxide cells both constants were a median 2% above those of a method in VASP, whose static constant erred by about 25% against measured oxides. That one was 1.6 to 1.8 times too high for five of nine films with much La or Zr, and only 0.4 to 0.6 of the four highest measured constants, those of Nb₂O₅, SrTa₂O₆, LaLuO₃ and a bismuth borate.", "electronic_dielectric_constant": 3.55, "static_dielectric_constant": 13.8, "mean_born_charges_e": {"Al": 2.81, "Hf": 4.76, "La": 4.08, "O": -2.21}}, "run_times": ["r²SCAN+rVV10 relaxation, perturbation theory with a field and Allen–Feldman sums in our DFT code (102 atoms): 678 s on 16 vCPUs (AMD EPYC)."]}